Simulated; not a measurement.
{"material": "amorphous Hf₀.₆Sm₀.₄O₁.₈ on GaN", "family": "amorphous insulators on GaN and silicon carbide", "design": {"channel": "GaN", "host": "Hf", "guest": "Sm", "share": 0.4, "nitrogen": 0}, "what": "one periodic stack of amorphous Hf₀.₆Sm₀.₄O₁.₈ and GaN(0001), with two interfaces", "formula": "Ga120Hf21Sm14H18N120O72", "method": "Quenched from the melt with the learned potential PET-MAD, and partly relaxed in r²SCAN (our DFT code) with the channel's inner planes held. The barriers use this stack's line-up, HSE06 edges for the channel, and dielectric-dependent PBE0 edges for the vibrating glass. The channel is two mirrored halves, whose backs are capped with hydrogen and face each other across a gap.", "check_against_measurements": {"summary": "Barriers for holes were compared with 18 photoemission values from three groups, mostly of simple oxides on GaN. A change of insulator within one group's values was 0.63 eV off, against 1.03 eV for predicting no change, but among the metal oxides alone it was hardly better than predicting no change. Barriers for electrons failed the same check (1.6 eV off, no better than no change), and oxynitrides, the interface's own dipole and the other properties are unchecked.", "properties": {"barrier for holes": {"bar": "missed, with an error in a change of 0.63 eV, where 0.5 was allowed and predicting no change gives 1.03", "least_change_taken_as_resolved": "0.65 eV"}}, "failed": {"barrier for electrons": "an error in a change of 1.63 eV, against a bar of 0.50 and 1.60 for predicting no change"}}, "caveats": ["The learned potential treated Sm as Y. DFT has Sm with its 4f shell in the core, so the edges leave out any 4f levels.", "The hybrid's gaps of these glasses can miss those of real films by about 2 eV either way. Silica's is 9.9 eV against a measured 8.9 (Afanas'ev and Stesmans, 2000), and MgO's barriers on GaN are 2.3 eV for holes and 0.1 for electrons, against a measured 1.2 and 2.8 (Supardan and colleagues, 2019)."], "caution": "Some of these results are doubtful; see the notes after them.", "against_photoemission": "This very pair wasn't compared. In the check's HfO₂ on GaN, the barrier for holes is 0.31 eV above the median of 2 series of measurements (whose values span 1.3 eV). This design may miss by another amount.", "quench_ps": 13.8, "barriers_ev": {"electrons": 1.808, "holes": 1.003}, "r2scan_gap_at_one_k_point_ev": 2.265, "largest_force_left_ev_angstrom": 0.411, "structure_from_learned_potential": {"lattice_angstrom": [[9.567, 5.524, 0.0], [-9.567, 5.524, 0.0], [0.0, 0.0, 44.742]], "sites_fractional": [["Ga", 0.0014, 0.5009, 0.6276], ["Ga", 0.1764, 0.8335, 0.6258], ["Ga", 0.9958, 0.9985, 0.627], ["Ga", 0.1631, 0.3295, 0.6264], ["Ga", 0.3275, 0.6583, 0.6247], ["Ga", 0.3288, 0.167, 0.6274], ["Ga", 0.503, 0.5013, 0.6256], ["Ga", 0.6591, 0.8322, 0.6279], ["Ga", 0.4986, 0.0015, 0.6263], ["Ga", 0.6633, 0.334, 0.6274], ["Ga", 0.8461, 0.6722, 0.6281], ["Ga", 0.8288, 0.1647, 0.6273], ["N", 0.1642, 0.6619, 0.6111], ["N", 0.3353, 0.0045, 0.6123], ["N", 0.1613, 0.1639, 0.6121], ["N", 0.3324, 0.4942, 0.6119], ["N", 0.4938, 0.8313, 0.6123], ["N", 0.4974, 0.3317, 0.6126], ["N", 0.6747, 0.6716, 0.6142], ["N", 0.8278, 0.9977, 0.6132], ["N", 0.6653, 0.1683, 0.6129], ["N", 0.8331, 0.4999, 0.6138], ["N", 0.0074, 0.8366, 0.6133], ["N", 0.9965, 0.3317, 0.6131], ["Ga", 0.166, 0.6657, 0.5682], ["Ga", 0.3338, 0.001, 0.5689], ["Ga", 0.1661, 0.1663, 0.5689], ["Ga", 0.333, 0.4987, 0.5685], ["Ga", 0.4995, 0.8333, 0.5688], ["Ga", 0.4995, 0.3325, 0.569], ["Ga", 0.6685, 0.668, 0.5696], ["Ga", 0.8326, 0.9998, 0.5694], ["Ga", 0.6667, 0.1671, 0.5691], ["Ga", 0.8334, 0.4999, 0.5695], ["Ga", 0.0009, 0.8338, 0.5692], ["Ga", 0.9995, 0.3333, 0.5693], ["N", 0.0, 0.5, 0.5547], ["N", 0.1667, 0.8333, 0.5547], ["N", 0.0, 0.0, 0.5547], ["N", 0.1667, 0.3333, 0.5547], ["N", 0.3333, 0.6667, 0.5547], ["N", 0.3333, 0.1667, 0.5547], ["N", 0.5, 0.5, 0.5547], ["N", 0.6667, 0.8333, 0.5547], ["N", 0.5, 0.0, 0.5547], ["N", 0.6667, 0.3333, 0.5547], ["N", 0.8333, 0.6667, 0.5547], ["N", 0.8333, 0.1667, 0.5547], ["Ga", 0.0, 0.5, 0.511], ["Ga", 0.1667, 0.8333, 0.511], ["Ga", 0.0, 0.0, 0.511], ["Ga", 0.1667, 0.3333, 0.511], ["Ga", 0.3333, 0.6667, 0.511], ["Ga", 0.3333, 0.1667, 0.511], ["Ga", 0.5, 0.5, 0.511], ["Ga", 0.6667, 0.8333, 0.511], ["Ga", 0.5, 0.0, 0.511], ["Ga", 0.6667, 0.3333, 0.511], ["Ga", 0.8333, 0.6667, 0.511], ["Ga", 0.8333, 0.1667, 0.511], ["N", 0.1667, 0.6667, 0.4967], ["N", 0.3333, 1.0, 0.4967], ["N", 0.1667, 0.1667, 0.4967], ["N", 0.3333, 0.5, 0.4967], ["N", 0.5, 0.8333, 0.4967], ["N", 0.5, 0.3333, 0.4967], ["N", 0.6667, 0.6667, 0.4967], ["N", 0.8333, 1.0, 0.4967], ["N", 0.6667, 0.1667, 0.4967], ["N", 0.8333, 0.5, 0.4967], ["N", 0.0, 0.8333, 0.4967], ["N", 1.0, 0.3333, 0.4967], ["Ga", 0.1667, 0.6667, 0.453], ["Ga", 0.3333, 1.0, 0.453], ["Ga", 0.1667, 0.1667, 0.453], ["Ga", 0.3333, 0.5, 0.453], ["Ga", 0.5, 0.8333, 0.453], ["Ga", 0.5, 0.3333, 0.453], ["Ga", 0.6667, 0.6667, 0.453], ["Ga", 0.8333, 1.0, 0.453], ["Ga", 0.6667, 0.1667, 0.453], ["Ga", 0.8333, 0.5, 0.453], ["Ga", 0.0, 0.8333, 0.453], ["Ga", 1.0, 0.3333, 0.453], ["N", 0.0, 0.5, 0.4386], ["N", 0.1667, 0.8333, 0.4386], ["N", 0.0, 0.0, 0.4386], ["N", 0.1667, 0.3333, 0.4386], ["N", 0.3333, 0.6667, 0.4386], ["N", 0.3333, 0.1667, 0.4386], ["N", 0.5, 0.5, 0.4386], ["N", 0.6667, 0.8333, 0.4386], ["N", 0.5, 0.0, 0.4386], ["N", 0.6667, 0.3333, 0.4386], ["N", 0.8333, 0.6667, 0.4386], ["N", 0.8333, 0.1667, 0.4386], ["Ga", 0.0, 0.5, 0.3949], ["Ga", 0.1667, 0.8333, 0.3949], ["Ga", 0.0, 0.0, 0.3949], ["Ga", 0.1667, 0.3333, 0.3949], ["Ga", 0.3333, 0.6667, 0.3949], ["Ga", 0.3333, 0.1667, 0.3949], ["Ga", 0.5, 0.5, 0.3949], ["Ga", 0.6667, 0.8333, 0.3949], ["Ga", 0.5, 0.0, 0.3949], ["Ga", 0.6667, 0.3333, 0.3949], ["Ga", 0.8333, 0.6667, 0.3949], ["Ga", 0.8333, 0.1667, 0.3949], ["N", 0.1667, 0.6667, 0.3806], ["N", 0.3333, 1.0, 0.3806], ["N", 0.1667, 0.1667, 0.3806], ["N", 0.3333, 0.5, 0.3806], ["N", 0.5, 0.8333, 0.3806], ["N", 0.5, 0.3333, 0.3806], ["N", 0.6667, 0.6667, 0.3806], ["N", 0.8333, 1.0, 0.3806], ["N", 0.6667, 0.1667, 0.3806], ["N", 0.8333, 0.5, 0.3806], ["N", 0.0, 0.8333, 0.3806], ["N", 1.0, 0.3333, 0.3806], ["H", 0.3333, 1.0, 0.3578], ["H", 0.1667, 0.1667, 0.3578], ["H", 0.3333, 0.5, 0.3578], ["H", 0.5, 0.8333, 0.3578], ["H", 0.6667, 0.6667, 0.3578], ["H", 0.6667, 0.1667, 0.3578], ["H", 0.8333, 0.5, 0.3578], ["H", 0.0, 0.8333, 0.3578], ["H", 1.0, 0.3333, 0.3578], ["Ga", 0.9983, 0.4967, 0.9976], ["Ga", 0.172, 0.8348, 0.0012], ["Ga", 0.0055, 0.0048, 0.999], ["Ga", 0.1617, 0.3349, 0.0014], ["Ga", 0.3372, 0.669, 0.9995], ["Ga", 0.3358, 0.1679, 0.0027], ["Ga", 0.5022, 0.4976, 0.009], ["Ga", 0.6683, 0.8327, 0.9981], ["Ga", 0.5041, 0.0041, 0.9989], ["Ga", 0.6696, 0.3354, 0.9977], ["Ga", 0.8386, 0.6689, 0.9985], ["Ga", 0.8311, 0.1628, 0.9979], ["N", 0.1673, 0.663, 0.0136], ["N", 0.3361, 0.0001, 0.0149], ["N", 0.1681, 0.1704, 0.0152], ["N", 0.335, 0.5013, 0.0144], ["N", 0.504, 0.836, 0.0136], ["N", 0.5036, 0.3329, 0.0163], ["N", 0.6708, 0.6663, 0.0142], ["N", 0.8346, 0.997, 0.0135], ["N", 0.6677, 0.1684, 0.0138], ["N", 0.836, 0.5027, 0.0132], ["N", 0.0043, 0.8363, 0.0137], ["N", 0.9953, 0.3331, 0.0145], ["Ga", 0.1659, 0.6652, 0.0575], ["Ga", 0.3342, 0.9994, 0.0583], ["Ga", 0.1661, 0.1666, 0.0583], ["Ga", 0.3317, 0.5002, 0.059], ["Ga", 0.5012, 0.8345, 0.0574], ["Ga", 0.5012, 0.3315, 0.0596], ["Ga", 0.6699, 0.6694, 0.0586], ["Ga", 0.8338, 0.0003, 0.0571], ["Ga", 0.6671, 0.1669, 0.0572], ["Ga", 0.8338, 0.5001, 0.057], ["Ga", 0.0007, 0.8343, 0.0576], ["Ga", 0.998, 0.3332, 0.0577], ["N", 0.0, 0.5, 0.0724], ["N", 0.1667, 0.8333, 0.0724], ["N", 0.0, 0.0, 0.0724], ["N", 0.1667, 0.3333, 0.0724], ["N", 0.3333, 0.6667, 0.0724], ["N", 0.3333, 0.1667, 0.0724], ["N", 0.5, 0.5, 0.0724], ["N", 0.6667, 0.8333, 0.0724], ["N", 0.5, 0.0, 0.0724], ["N", 0.6667, 0.3333, 0.0724], ["N", 0.8333, 0.6667, 0.0724], ["N", 0.8333, 0.1667, 0.0724], ["Ga", 0.0, 0.5, 0.1161], ["Ga", 0.1667, 0.8333, 0.1161], ["Ga", 0.0, 0.0, 0.1161], ["Ga", 0.1667, 0.3333, 0.1161], ["Ga", 0.3333, 0.6667, 0.1161], ["Ga", 0.3333, 0.1667, 0.1161], ["Ga", 0.5, 0.5, 0.1161], ["Ga", 0.6667, 0.8333, 0.1161], ["Ga", 0.5, 0.0, 0.1161], ["Ga", 0.6667, 0.3333, 0.1161], ["Ga", 0.8333, 0.6667, 0.1161], ["Ga", 0.8333, 0.1667, 0.1161], ["N", 0.1667, 0.6667, 0.1304], ["N", 0.3333, 1.0, 0.1304], ["N", 0.1667, 0.1667, 0.1304], ["N", 0.3333, 0.5, 0.1304], ["N", 0.5, 0.8333, 0.1304], ["N", 0.5, 0.3333, 0.1304], ["N", 0.6667, 0.6667, 0.1304], ["N", 0.8333, 1.0, 0.1304], ["N", 0.6667, 0.1667, 0.1304], ["N", 0.8333, 0.5, 0.1304], ["N", 0.0, 0.8333, 0.1304], ["N", 1.0, 0.3333, 0.1304], ["Ga", 0.1667, 0.6667, 0.1741], ["Ga", 0.3333, 1.0, 0.1741], ["Ga", 0.1667, 0.1667, 0.1741], ["Ga", 0.3333, 0.5, 0.1741], ["Ga", 0.5, 0.8333, 0.1741], ["Ga", 0.5, 0.3333, 0.1741], ["Ga", 0.6667, 0.6667, 0.1741], ["Ga", 0.8333, 1.0, 0.1741], ["Ga", 0.6667, 0.1667, 0.1741], ["Ga", 0.8333, 0.5, 0.1741], ["Ga", 0.0, 0.8333, 0.1741], ["Ga", 1.0, 0.3333, 0.1741], ["N", 0.0, 0.5, 0.1884], ["N", 0.1667, 0.8333, 0.1884], ["N", 0.0, 0.0, 0.1884], ["N", 0.1667, 0.3333, 0.1884], ["N", 0.3333, 0.6667, 0.1884], ["N", 0.3333, 0.1667, 0.1884], ["N", 0.5, 0.5, 0.1884], ["N", 0.6667, 0.8333, 0.1884], ["N", 0.5, 0.0, 0.1884], ["N", 0.6667, 0.3333, 0.1884], ["N", 0.8333, 0.6667, 0.1884], ["N", 0.8333, 0.1667, 0.1884], ["Ga", 0.0, 0.5, 0.2322], ["Ga", 0.1667, 0.8333, 0.2322], ["Ga", 0.0, 0.0, 0.2322], ["Ga", 0.1667, 0.3333, 0.2322], ["Ga", 0.3333, 0.6667, 0.2322], ["Ga", 0.3333, 0.1667, 0.2322], ["Ga", 0.5, 0.5, 0.2322], ["Ga", 0.6667, 0.8333, 0.2322], ["Ga", 0.5, 0.0, 0.2322], ["Ga", 0.6667, 0.3333, 0.2322], ["Ga", 0.8333, 0.6667, 0.2322], ["Ga", 0.8333, 0.1667, 0.2322], ["N", 0.1667, 0.6667, 0.2465], ["N", 0.3333, 1.0, 0.2465], ["N", 0.1667, 0.1667, 0.2465], ["N", 0.3333, 0.5, 0.2465], ["N", 0.5, 0.8333, 0.2465], ["N", 0.5, 0.3333, 0.2465], ["N", 0.6667, 0.6667, 0.2465], ["N", 0.8333, 1.0, 0.2465], ["N", 0.6667, 0.1667, 0.2465], ["N", 0.8333, 0.5, 0.2465], ["N", 0.0, 0.8333, 0.2465], ["N", 1.0, 0.3333, 0.2465], ["H", 0.3333, 1.0, 0.2693], ["H", 0.1667, 0.1667, 0.2693], ["H", 0.3333, 0.5, 0.2693], ["H", 0.5, 0.8333, 0.2693], ["H", 0.6667, 0.6667, 0.2693], ["H", 0.6667, 0.1667, 0.2693], ["H", 0.8333, 0.5, 0.2693], ["H", 0.0, 0.8333, 0.2693], ["H", 1.0, 0.3333, 0.2693], ["O", 0.4532, 0.6791, 0.7191], ["Hf", 0.7017, 0.4167, 0.809], ["Hf", 0.8237, 0.9003, 0.8047], ["O", 0.6498, 0.3417, 0.9584], ["Sm", 0.4107, 0.0374, 0.8227], ["O", 0.6268, 0.8414, 0.6685], ["O", 0.3895, 0.6116, 0.7734], ["O", 0.7341, 0.7453, 0.7213], ["O", 0.4703, 0.9905, 0.7789], ["Sm", 0.8536, 0.8605, 0.9303], ["O", 0.5731, 0.2542, 0.8344], ["O", 0.8753, 0.7008, 0.9572], ["O", 0.1505, 0.4367, 0.7241], ["O", 0.5751, 0.0207, 0.8457], ["Sm", 0.2694, 0.6792, 0.8632], ["Hf", 0.1994, 0.2128, 0.9396], ["O", 0.2373, 0.4699, 0.8505], ["Hf", 0.4355, 0.8076, 0.6887], ["O", 0.5537, 0.452, 0.7899], ["O", 0.2804, 0.7758, 0.7203], ["O", 0.8195, 0.1729, 0.6693], ["Hf", 0.0228, 0.3666, 0.8378], ["O", 0.3758, 0.4012, 0.9185], ["Hf", 0.8977, 0.416, 0.757], ["O", 0.6869, 0.2966, 0.7704], ["O", 0.6842, 0.7213, 0.7885], ["O", 0.6668, 0.7916, 0.9583], ["O", 0.0843, 0.4459, 0.7783], ["O", 0.2474, 0.2478, 0.7273], ["Hf", 0.2024, 0.9526, 0.8828], ["O", 0.5185, 0.5102, 0.6665], ["Sm", 0.4338, 0.5473, 0.8187], ["O", 0.2193, 0.8102, 0.6646], ["O", 0.8245, 0.1499, 0.958], ["O", 0.4615, 0.7701, 0.9015], ["O", 0.1888, 0.8178, 0.9593], ["Hf", 0.071, 0.7175, 0.6944], ["O", 0.083, 0.2199, 0.9056], ["O", 0.018, 0.5857, 0.73], ["O", 0.2948, 0.0861, 0.785], ["O", 0.8113, 0.5752, 0.8387], ["Hf", 0.6193, 0.8912, 0.8679], ["Hf", 0.6221, 0.1739, 0.6958], ["O", 0.6537, 0.3148, 0.8929], ["Hf", 0.3628, 0.8324, 0.9324], ["O", 0.0082, 0.8808, 0.8126], ["Hf", 0.1467, 0.1087, 0.8095], ["Sm", 0.4982, 0.189, 0.9303], ["O", 0.8888, 0.5557, 0.7853], ["O", 0.8259, 0.3079, 0.8236], ["O", 0.2703, 0.1321, 0.9052], ["O", 0.1469, 0.3228, 0.6682], ["Sm", 0.495, 0.6225, 0.9297], ["O", 0.8845, 0.2255, 0.7595], ["Hf", 0.0838, 0.2562, 0.7562], ["Hf", 0.5765, 0.6496, 0.7507], ["O", 0.7191, 0.9854, 0.7886], ["Sm", 0.6672, 0.5146, 0.8771], ["O", 0.3348, 0.6356, 0.6657], ["Hf", 0.6664, 0.0923, 0.7643], ["Hf", 0.0293, 0.7027, 0.8142], ["O", 0.6489, 0.3352, 0.6692], ["Hf", 0.9861, 0.3331, 0.6915], ["Sm", 0.3416, 0.4623, 0.6959], ["O", 0.1794, 0.6974, 0.9069], ["O", 0.0188, 0.5071, 0.6695], ["O", 0.3607, 0.6791, 0.9584], ["O", 0.6832, 0.693, 0.902], ["O", 0.4769, 0.1477, 0.7256], ["O", 0.0312, 0.0267, 0.9577], ["O", 0.7746, 0.8902, 0.8468], ["O", 0.5045, 0.0065, 0.6685], ["O", 0.1217, 0.9138, 0.7137], ["Hf", 0.715, 0.2165, 0.864], ["O", 0.9971, 0.0649, 0.7776], ["O", 0.2943, 0.1607, 0.6675], ["Sm", 0.688, 0.54, 0.6928], ["O", 0.7276, 0.0726, 0.8915], ["O", 0.9904, 0.5007, 0.9549], ["O", 0.2193, 0.8453, 0.8452], ["O", 0.1463, 0.3394, 0.9607], ["Sm", 0.265, 0.2968, 0.8734], ["Sm", 0.7954, 0.9521, 0.7001], ["O", 0.892, 0.6756, 0.6704], ["O", 0.4666, 0.7366, 0.8411], ["O", 0.0663, 0.2046, 0.8349], ["O", 0.0765, 0.5738, 0.8355], ["O", 0.1806, 0.747, 0.7801], ["O", 0.6398, 0.0126, 0.7213], ["O", 0.4838, 0.0019, 0.9574], ["O", 0.9299, 0.3388, 0.8771], ["O", 0.3773, 0.9728, 0.9001], ["O", 0.2493, 0.0987, 0.8476], ["Hf", 0.0297, 0.6825, 0.9357], ["O", 0.2469, 0.2996, 0.7861], ["Sm", 0.2923, 0.945, 0.7497], ["Sm", 0.425, 0.2862, 0.7587], ["Sm", 0.9539, 0.2948, 0.9271], ["O", 0.9731, 0.9882, 0.6682], ["O", 0.5233, 0.4719, 0.728], ["O", 0.4782, 0.4462, 0.8548], ["O", 0.0188, 0.8245, 0.9045], ["Hf", 0.2282, 0.6179, 0.7545], ["Hf", 0.1424, 0.0936, 0.6958], ["O", 0.8125, 0.3262, 0.7147], ["O", 0.9909, 0.1507, 0.7146], ["O", 0.3429, 0.1843, 0.9625]]}, "structure_after_r2scan": {"lattice_angstrom": [[9.567, 5.524, 0.0], [-9.567, 5.524, 0.0], [0.0, 0.0, 44.742]], "sites_fractional": [["Ga", 0.001, 0.5018, 0.6275], ["Ga", 0.1772, 0.834, 0.626], ["Ga", 0.9965, 0.9991, 0.6265], ["Ga", 0.1645, 0.3302, 0.6268], ["Ga", 0.3279, 0.6586, 0.6247], ["Ga", 0.3298, 0.1679, 0.6273], ["Ga", 0.5066, 0.5025, 0.6275], ["Ga", 0.6575, 0.8326, 0.6279], ["Ga", 0.4988, 0.003, 0.6248], ["Ga", 0.6655, 0.3363, 0.6271], ["Ga", 0.8447, 0.6733, 0.6282], ["Ga", 0.8293, 0.1651, 0.6268], ["N", 0.1646, 0.6625, 0.6112], ["N", 0.3343, 0.0051, 0.6119], ["N", 0.1624, 0.165, 0.6121], ["N", 0.3353, 0.4947, 0.6126], ["N", 0.4929, 0.8317, 0.6118], ["N", 0.4987, 0.3333, 0.6128], ["N", 0.6742, 0.6724, 0.6142], ["N", 0.8277, 0.9977, 0.613], ["N", 0.6665, 0.17, 0.6124], ["N", 0.8341, 0.5021, 0.6135], ["N", 0.0082, 0.8371, 0.6132], ["N", 0.9982, 0.333, 0.6131], ["Ga", 0.166, 0.6658, 0.5684], ["Ga", 0.3333, 0.001, 0.5687], ["Ga", 0.1662, 0.1665, 0.569], ["Ga", 0.3337, 0.4986, 0.569], ["Ga", 0.4993, 0.8332, 0.5686], ["Ga", 0.4996, 0.3331, 0.5693], ["Ga", 0.6682, 0.6678, 0.5698], ["Ga", 0.8324, 0.9996, 0.5694], ["Ga", 0.667, 0.1676, 0.5689], ["Ga", 0.8336, 0.5004, 0.5695], ["Ga", 0.0011, 0.8338, 0.5694], ["Ga", 0.9999, 0.3336, 0.5694], ["N", 0.0, 0.5, 0.5547], ["N", 0.1667, 0.8333, 0.5547], ["N", 0.0, 0.0, 0.5547], ["N", 0.1667, 0.3333, 0.5547], ["N", 0.3333, 0.6667, 0.5547], ["N", 0.3333, 0.1667, 0.5547], ["N", 0.5, 0.5, 0.5547], ["N", 0.6667, 0.8333, 0.5547], ["N", 0.5, 0.0, 0.5547], ["N", 0.6667, 0.3333, 0.5547], ["N", 0.8333, 0.6667, 0.5547], ["N", 0.8333, 0.1667, 0.5547], ["Ga", 0.0, 0.5, 0.511], ["Ga", 0.1667, 0.8333, 0.511], ["Ga", 0.0, 0.0, 0.511], ["Ga", 0.1667, 0.3333, 0.511], ["Ga", 0.3333, 0.6667, 0.511], ["Ga", 0.3333, 0.1667, 0.511], ["Ga", 0.5, 0.5, 0.511], ["Ga", 0.6667, 0.8333, 0.511], ["Ga", 0.5, 0.0, 0.511], ["Ga", 0.6667, 0.3333, 0.511], ["Ga", 0.8333, 0.6667, 0.511], ["Ga", 0.8333, 0.1667, 0.511], ["N", 0.1667, 0.6667, 0.4967], ["N", 0.3333, 1.0, 0.4967], ["N", 0.1667, 0.1667, 0.4967], ["N", 0.3333, 0.5, 0.4967], ["N", 0.5, 0.8333, 0.4967], ["N", 0.5, 0.3333, 0.4967], ["N", 0.6667, 0.6667, 0.4967], ["N", 0.8333, 1.0, 0.4967], ["N", 0.6667, 0.1667, 0.4967], ["N", 0.8333, 0.5, 0.4967], ["N", 0.0, 0.8333, 0.4967], ["N", 1.0, 0.3333, 0.4967], ["Ga", 0.1667, 0.6667, 0.453], ["Ga", 0.3333, 1.0, 0.453], ["Ga", 0.1667, 0.1667, 0.453], ["Ga", 0.3333, 0.5, 0.453], ["Ga", 0.5, 0.8333, 0.453], ["Ga", 0.5, 0.3333, 0.453], ["Ga", 0.6667, 0.6667, 0.453], ["Ga", 0.8333, 1.0, 0.453], ["Ga", 0.6667, 0.1667, 0.453], ["Ga", 0.8333, 0.5, 0.453], ["Ga", 0.0, 0.8333, 0.453], ["Ga", 1.0, 0.3333, 0.453], ["N", 0.0, 0.5, 0.4386], ["N", 0.1667, 0.8333, 0.4386], ["N", 0.0, 0.0, 0.4386], ["N", 0.1667, 0.3333, 0.4386], ["N", 0.3333, 0.6667, 0.4386], ["N", 0.3333, 0.1667, 0.4386], ["N", 0.5, 0.5, 0.4386], ["N", 0.6667, 0.8333, 0.4386], ["N", 0.5, 0.0, 0.4386], ["N", 0.6667, 0.3333, 0.4386], ["N", 0.8333, 0.6667, 0.4386], ["N", 0.8333, 0.1667, 0.4386], ["Ga", 0.0, 0.5, 0.3949], ["Ga", 0.1667, 0.8333, 0.3949], ["Ga", 0.0, 0.0, 0.3949], ["Ga", 0.1667, 0.3333, 0.3949], ["Ga", 0.3333, 0.6667, 0.3949], ["Ga", 0.3333, 0.1667, 0.3949], ["Ga", 0.5, 0.5, 0.3949], ["Ga", 0.6667, 0.8333, 0.3949], ["Ga", 0.5, 0.0, 0.3949], ["Ga", 0.6667, 0.3333, 0.3949], ["Ga", 0.8333, 0.6667, 0.3949], ["Ga", 0.8333, 0.1667, 0.3949], ["N", 0.1667, 0.6667, 0.3806], ["N", 0.3333, 1.0, 0.3806], ["N", 0.1667, 0.1667, 0.3806], ["N", 0.3333, 0.5, 0.3806], ["N", 0.5, 0.8333, 0.3806], ["N", 0.5, 0.3333, 0.3806], ["N", 0.6667, 0.6667, 0.3806], ["N", 0.8333, 1.0, 0.3806], ["N", 0.6667, 0.1667, 0.3806], ["N", 0.8333, 0.5, 0.3806], ["N", 0.0, 0.8333, 0.3806], ["N", 1.0, 0.3333, 0.3806], ["H", 0.3333, 1.0, 0.3578], ["H", 0.1667, 0.1667, 0.3578], ["H", 0.3333, 0.5, 0.3578], ["H", 0.5, 0.8333, 0.3578], ["H", 0.6667, 0.6667, 0.3578], ["H", 0.6667, 0.1667, 0.3578], ["H", 0.8333, 0.5, 0.3578], ["H", 0.0, 0.8333, 0.3578], ["H", 1.0, 0.3333, 0.3578], ["Ga", 0.9982, 0.5011, 0.9988], ["Ga", 0.1711, 0.8355, 0.0015], ["Ga", 0.0059, 0.0033, 0.9998], ["Ga", 0.1625, 0.3361, 0.002], ["Ga", 0.3379, 0.6693, 0.0002], ["Ga", 0.3363, 0.1677, 0.0035], ["Ga", 0.5016, 0.4973, 0.0091], ["Ga", 0.6693, 0.8352, 0.9989], ["Ga", 0.5024, 0.0023, 0.9987], ["Ga", 0.6705, 0.3359, 0.9985], ["Ga", 0.8357, 0.667, 0.998], ["Ga", 0.8333, 0.1627, 0.9976], ["N", 0.1689, 0.6653, 0.0141], ["N", 0.3363, 1.0, 0.0153], ["N", 0.1689, 0.1713, 0.0156], ["N", 0.335, 0.5016, 0.015], ["N", 0.504, 0.8365, 0.0141], ["N", 0.5043, 0.3334, 0.0165], ["N", 0.6694, 0.6671, 0.014], ["N", 0.8363, 0.9991, 0.014], ["N", 0.669, 0.1667, 0.0133], ["N", 0.8347, 0.5029, 0.0142], ["N", 0.0026, 0.8344, 0.0139], ["N", 0.9948, 0.334, 0.0143], ["Ga", 0.1661, 0.6658, 0.0577], ["Ga", 0.3342, 0.9992, 0.0584], ["Ga", 0.1661, 0.1667, 0.0585], ["Ga", 0.3317, 0.5003, 0.0591], ["Ga", 0.5011, 0.8347, 0.0575], ["Ga", 0.5013, 0.3317, 0.0596], ["Ga", 0.67, 0.6695, 0.0584], ["Ga", 0.8341, 0.0008, 0.0573], ["Ga", 0.6673, 0.1664, 0.0569], ["Ga", 0.8335, 0.5004, 0.0573], ["Ga", 0.0002, 0.8336, 0.0575], ["Ga", 0.9975, 0.3331, 0.0576], ["N", 0.0, 0.5, 0.0724], ["N", 0.1667, 0.8333, 0.0724], ["N", 0.0, 0.0, 0.0724], ["N", 0.1667, 0.3333, 0.0724], ["N", 0.3333, 0.6667, 0.0724], ["N", 0.3333, 0.1667, 0.0724], ["N", 0.5, 0.5, 0.0724], ["N", 0.6667, 0.8333, 0.0724], ["N", 0.5, 0.0, 0.0724], ["N", 0.6667, 0.3333, 0.0724], ["N", 0.8333, 0.6667, 0.0724], ["N", 0.8333, 0.1667, 0.0724], ["Ga", 0.0, 0.5, 0.1161], ["Ga", 0.1667, 0.8333, 0.1161], ["Ga", 0.0, 0.0, 0.1161], ["Ga", 0.1667, 0.3333, 0.1161], ["Ga", 0.3333, 0.6667, 0.1161], ["Ga", 0.3333, 0.1667, 0.1161], ["Ga", 0.5, 0.5, 0.1161], ["Ga", 0.6667, 0.8333, 0.1161], ["Ga", 0.5, 0.0, 0.1161], ["Ga", 0.6667, 0.3333, 0.1161], ["Ga", 0.8333, 0.6667, 0.1161], ["Ga", 0.8333, 0.1667, 0.1161], ["N", 0.1667, 0.6667, 0.1304], ["N", 0.3333, 1.0, 0.1304], ["N", 0.1667, 0.1667, 0.1304], ["N", 0.3333, 0.5, 0.1304], ["N", 0.5, 0.8333, 0.1304], ["N", 0.5, 0.3333, 0.1304], ["N", 0.6667, 0.6667, 0.1304], ["N", 0.8333, 1.0, 0.1304], ["N", 0.6667, 0.1667, 0.1304], ["N", 0.8333, 0.5, 0.1304], ["N", 0.0, 0.8333, 0.1304], ["N", 1.0, 0.3333, 0.1304], ["Ga", 0.1667, 0.6667, 0.1741], ["Ga", 0.3333, 1.0, 0.1741], ["Ga", 0.1667, 0.1667, 0.1741], ["Ga", 0.3333, 0.5, 0.1741], ["Ga", 0.5, 0.8333, 0.1741], ["Ga", 0.5, 0.3333, 0.1741], ["Ga", 0.6667, 0.6667, 0.1741], ["Ga", 0.8333, 1.0, 0.1741], ["Ga", 0.6667, 0.1667, 0.1741], ["Ga", 0.8333, 0.5, 0.1741], ["Ga", 0.0, 0.8333, 0.1741], ["Ga", 1.0, 0.3333, 0.1741], ["N", 0.0, 0.5, 0.1884], ["N", 0.1667, 0.8333, 0.1884], ["N", 0.0, 0.0, 0.1884], ["N", 0.1667, 0.3333, 0.1884], ["N", 0.3333, 0.6667, 0.1884], ["N", 0.3333, 0.1667, 0.1884], ["N", 0.5, 0.5, 0.1884], ["N", 0.6667, 0.8333, 0.1884], ["N", 0.5, 0.0, 0.1884], ["N", 0.6667, 0.3333, 0.1884], ["N", 0.8333, 0.6667, 0.1884], ["N", 0.8333, 0.1667, 0.1884], ["Ga", 0.0, 0.5, 0.2322], ["Ga", 0.1667, 0.8333, 0.2322], ["Ga", 0.0, 0.0, 0.2322], ["Ga", 0.1667, 0.3333, 0.2322], ["Ga", 0.3333, 0.6667, 0.2322], ["Ga", 0.3333, 0.1667, 0.2322], ["Ga", 0.5, 0.5, 0.2322], ["Ga", 0.6667, 0.8333, 0.2322], ["Ga", 0.5, 0.0, 0.2322], ["Ga", 0.6667, 0.3333, 0.2322], ["Ga", 0.8333, 0.6667, 0.2322], ["Ga", 0.8333, 0.1667, 0.2322], ["N", 0.1667, 0.6667, 0.2465], ["N", 0.3333, 1.0, 0.2465], ["N", 0.1667, 0.1667, 0.2465], ["N", 0.3333, 0.5, 0.2465], ["N", 0.5, 0.8333, 0.2465], ["N", 0.5, 0.3333, 0.2465], ["N", 0.6667, 0.6667, 0.2465], ["N", 0.8333, 1.0, 0.2465], ["N", 0.6667, 0.1667, 0.2465], ["N", 0.8333, 0.5, 0.2465], ["N", 0.0, 0.8333, 0.2465], ["N", 1.0, 0.3333, 0.2465], ["H", 0.3333, 1.0, 0.2693], ["H", 0.1667, 0.1667, 0.2693], ["H", 0.3333, 0.5, 0.2693], ["H", 0.5, 0.8333, 0.2693], ["H", 0.6667, 0.6667, 0.2693], ["H", 0.6667, 0.1667, 0.2693], ["H", 0.8333, 0.5, 0.2693], ["H", 0.0, 0.8333, 0.2693], ["H", 1.0, 0.3333, 0.2693], ["O", 0.4489, 0.697, 0.7196], ["Hf", 0.7133, 0.4058, 0.8121], ["Hf", 0.8258, 0.8889, 0.7983], ["O", 0.6538, 0.338, 0.9592], ["Sm", 0.4215, 0.0403, 0.8251], ["O", 0.6183, 0.8424, 0.6677], ["O", 0.3942, 0.6225, 0.7749], ["O", 0.7457, 0.753, 0.7214], ["O", 0.4858, 0.9944, 0.7797], ["Sm", 0.8506, 0.9662, 0.9278], ["O", 0.5902, 0.2537, 0.8406], ["O", 0.8571, 0.6822, 0.9573], ["O", 0.1392, 0.4433, 0.7245], ["O", 0.5749, 0.0146, 0.8532], ["Sm", 0.2761, 0.687, 0.8645], ["Hf", 0.2053, 0.2152, 0.9412], ["O", 0.2465, 0.4743, 0.8508], ["Hf", 0.425, 0.8138, 0.6871], ["O", 0.5493, 0.4184, 0.7992], ["O", 0.2592, 0.7626, 0.7198], ["O", 0.8184, 0.1739, 0.6684], ["Hf", 0.0345, 0.3686, 0.837], ["O", 0.3729, 0.4012, 0.9216], ["Hf", 0.8961, 0.414, 0.7569], ["O", 0.6903, 0.2953, 0.7714], ["O", 0.675, 0.694, 0.7906], ["O", 0.6753, 0.8174, 0.9586], ["O", 0.0862, 0.4459, 0.7783], ["O", 0.2491, 0.2552, 0.7273], ["Hf", 0.1944, 0.9533, 0.8824], ["O", 0.5331, 0.5146, 0.6683], ["Sm", 0.4497, 0.5448, 0.8192], ["O", 0.224, 0.8125, 0.6649], ["O", 0.8397, 0.1451, 0.9569], ["O", 0.4591, 0.7733, 0.9027], ["O", 0.1829, 0.8233, 0.9597], ["Hf", 0.0684, 0.7235, 0.6947], ["O", 0.0691, 0.1975, 0.9089], ["O", 0.9699, 0.5822, 0.7273], ["O", 0.2968, 0.0865, 0.7865], ["O", 0.8277, 0.5807, 0.8397], ["Hf", 0.6352, 0.8765, 0.8685], ["Hf", 0.6212, 0.175, 0.6936], ["O", 0.6893, 0.3223, 0.8958], ["Hf", 0.3496, 0.8205, 0.9331], ["O", 0.0029, 0.8767, 0.8107], ["Hf", 0.1465, 0.1071, 0.8095], ["Sm", 0.5012, 0.1843, 0.9295], ["O", 0.8934, 0.5486, 0.7868], ["O", 0.8303, 0.2959, 0.8252], ["O", 0.2707, 0.1303, 0.9064], ["O", 0.1477, 0.3202, 0.6686], ["Sm", 0.5116, 0.6359, 0.93], ["O", 0.8798, 0.2177, 0.7635], ["Hf", 0.0842, 0.2591, 0.7566], ["Hf", 0.5894, 0.6966, 0.7509], ["O", 0.7028, 0.9223, 0.7664], ["Sm", 0.7069, 0.5441, 0.8809], ["O", 0.3349, 0.637, 0.6654], ["Hf", 0.6676, 0.0846, 0.7595], ["Hf", 0.0317, 0.701, 0.815], ["O", 0.6593, 0.3408, 0.6686], ["Hf", 0.9861, 0.3333, 0.6907], ["Sm", 0.3507, 0.473, 0.6973], ["O", 0.1674, 0.6715, 0.9105], ["O", 0.0159, 0.5066, 0.6692], ["O", 0.3635, 0.6778, 0.9595], ["O", 0.6962, 0.7536, 0.896], ["O", 0.4864, 0.1555, 0.7256], ["O", 0.037, 0.0312, 0.9594], ["O", 0.7805, 0.9259, 0.8367], ["O", 0.4997, 0.0114, 0.6664], ["O", 0.123, 0.9229, 0.7127], ["Hf", 0.7305, 0.2105, 0.8664], ["O", 0.9981, 0.0656, 0.7769], ["O", 0.3005, 0.1657, 0.6675], ["Sm", 0.7055, 0.5435, 0.6983], ["O", 0.7536, 0.0589, 0.8939], ["O", 0.9918, 0.512, 0.9573], ["O", 0.2092, 0.8433, 0.8448], ["O", 0.1524, 0.3457, 0.9615], ["Sm", 0.2742, 0.3018, 0.8745], ["Sm", 0.7942, 0.9553, 0.7], ["O", 0.8946, 0.6855, 0.6696], ["O", 0.4805, 0.738, 0.842], ["O", 0.0791, 0.2093, 0.8359], ["O", 0.0805, 0.5718, 0.8349], ["O", 0.1831, 0.7456, 0.7799], ["O", 0.6198, 0.006, 0.7175], ["O", 0.4805, 0.9939, 0.9574], ["O", 0.9487, 0.3364, 0.8769], ["O", 0.3578, 0.9537, 0.8997], ["O", 0.2517, 0.1019, 0.8477], ["Hf", 0.0198, 0.6922, 0.9363], ["O", 0.2455, 0.2996, 0.7863], ["Sm", 0.2924, 0.9485, 0.7496], ["Sm", 0.4378, 0.2961, 0.7598], ["Sm", 0.9729, 0.3263, 0.9284], ["O", 0.9778, 0.998, 0.6676], ["O", 0.5299, 0.5008, 0.7332], ["O", 0.5044, 0.4681, 0.8622], ["O", 0.0147, 0.8148, 0.9016], ["Hf", 0.2351, 0.6205, 0.7557], ["Hf", 0.1458, 0.1049, 0.6949], ["O", 0.8082, 0.3057, 0.7162], ["O", 0.9922, 0.1602, 0.7149], ["O", 0.3464, 0.1831, 0.9635]]}, "definitions": "The barrier for holes is the channel's valence edge less the insulator's, and that for electrons is the insulator's conduction edge less the channel's. By our own rule, the glass's valence edge passes over one filled level for every 20 anions, which in oxides usually puts it 0.2 to 0.7 eV under the highest, and with nitrogen can put it further. Its conduction edge passes over up to as many empty levels that are spread over fewer than ten atoms.", "notes_on_the_results": {"known_limit": "Against 12 measured cases on GaN and SiC, ten of this method's conduction edges were within about 0.8 eV, as often high as low. MgO's was about 3 eV too low, and that of an oxide of Al and Ti 1.5 eV too high. So a change in the barrier for electrons between insulators was no better than predicting none. Where our DFT code holds a lanthanide's 4f shell in the core, it uses pslibrary's PAW files with an added f projector. That projector was set by agreement with VASP, so a repeat in VASP isn't wholly independent. "}, "run_times": ["r²SCAN and HSE06 on the channel's crystal in our DFT code (4 atoms): 11 s on 16 vCPUs (Intel Xeon).", "melt, quench and vibrations of the glass with PET-MAD, 6 runs (98 atoms): 1,818 to 1,900 s each on 4 vCPUs (AMD EPYC).", "r²SCAN relaxation of the glass in our DFT code, 6 runs (98 atoms): 141 to 737 s each on 16 vCPUs (AMD EPYC, Intel Xeon).", "levels of the glass in our DFT code, once with HSE06 and twice with dielectric-dependent PBE0, 6 runs (98 atoms): 332 to 904 s each on 16 vCPUs (AMD EPYC, Intel Xeon).", "melt and quench of the insulator on the channel with PET-MAD, 10 runs (275 atoms): 1,096 to 1,987 s each on 16 vCPUs (AMD EPYC).", "r²SCAN relaxation of the stack in our DFT code, 10 runs (365 atoms): 482 to 987 s each on 16 vCPUs (AMD EPYC, Intel Xeon)."]}